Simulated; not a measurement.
{"formula": "RbFeIrAs2", "space_group": "I-4m2", "property": "Bader charges", "method": {"name": "r²SCAN, with Bader's analysis of the density", "program": "our DFT code", "known_error": "In our tests on over 100 crystals, our DFT code's and VASP's mean charges of an element differed by 0.01 e in the median, and by about 0.3 e at most, in perchlorates, where our DFT code's match a calculation with all the electrons."}, "notes": ["A Bader charge is not an oxidation state: in a salt it's usually smaller, and in an alloy it also counts how the atoms share the space.", "Our own script averages the atoms' charges, and gives any maximum of the density on a bond between two like atoms of a non-metal or metalloid to those atoms.", "Electrons between the atoms, as in an electride, count as an atom's unless the density has a maximum there.", "The values leave out spin–orbit coupling.", "The remaining notes are on the crystal's structure and ground state.", "r²SCAN puts the magnetic metals Cr, Fe and Co too low in energy beside many of their compounds, so one that has been made can seem unstable, most of all where that element is among its competing phases.", "r²SCAN can give a metal moments that are too large, or that the real one lacks, and can choose the wrong order."], "structure": {"cell": {"a": 3.983, "c": 14.154}, "sites": [["Rb", "2a", 0, 0, 0], ["Fe", "2c", 0, 0.5, 0.25], ["Ir", "2d", 0, 0.5, 0.75], ["As", "4e", 0, 0, 0.3473]], "relaxed_in": "r²SCAN", "starting_structure": "a calculated one from the Open Quantum Materials Database"}, "values": {"mean_charges_e": {"Rb": 0.78, "Fe": 0.61, "Ir": -0.57, "As": -0.41}, "mean_basin_volumes_Å3": {"Rb": 26.3, "Fe": 12.4, "Ir": 22.4, "As": 25.6}}, "ground_state": {"method": "r²SCAN", "program": "our DFT code", "energy_above_hull_meV_per_atom": 41, "magnetic_order": "antiferromagnetic"}, "run_times": {"this_property": ["Our DFT code, r²SCAN single point with Bader charges (10 atoms, 420 k-points, spin-polarised): 34 s on 16 vCPUs (AMD EPYC)."]}}